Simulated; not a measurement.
{"formula": "MgInGa4", "space_group": "F-43m", "property": "electric field gradients and quadrupole couplings", "method": {"name": "r²SCAN", "program": "dft", "known_error": "In our tests on 74 crystals, 83 quadrupole couplings of various elements lay typically 10% from the measured ones, and within 25% four times in five, though small ones can be far off."}, "notes": ["The gradients are for atoms at rest. Vzz is the tensor's principal value of largest size. A coupling is the size of eQVzz/h, for the isotope's tabulated quadrupole moment Q (Stone, IAEA, INDC(NDS)-0833, 2021).", "Spin–orbit coupling is left out, which can move the gradients at and beside In. In our tests it moved some heavy elements' by next to nothing, and Bi's in Bi₂Se₃ by over half."], "values": {"sites": {"Mg": {"Vzz_1e21_V_per_m2": 0.0}, "In": {"Vzz_1e21_V_per_m2": 0.0}, "Ga": {"Vzz_1e21_V_per_m2": -0.96, "asymmetry": 0.0, "Vzz_axis": "along ⟨111⟩", "isotope": "69Ga", "quadrupole_coupling_size_MHz": 3.97, "highest_NQR_line_MHz": 1.98}}}, "structure": {"cell": {"a": 7.793}, "sites": [["Mg", "4a", 0, 0, 0], ["In", "4c", 0.25, 0.25, 0.25], ["Ga", "16e", 0.6252, 0.6252, 0.6252]], "relaxed_in": "r²SCAN", "starting_structure": "a calculated one from the Alexandria database"}, "ground_state": {"method": "r²SCAN", "program": "dft", "energy_above_hull_meV_per_atom": 144, "magnetic_order": "none"}, "notes_on_the_results": {"notes": ["Among the atoms of Ga, Vzz lies along 4 different directions.", "By Löwdin's projections, Ga's p orbital along the axis of Vzz holds 0.63 electrons, and the two across it 0.74 each on average. These counts move charge from anions to cations, so they compare only between sites with like neighbours, and to about 0.03 electron. In our tests an imbalance of under 0.2 electron followed the gradient poorly."]}, "run_times": {"this_property": ["r²SCAN single point with electric field gradients, 2 runs (6 atoms): 21 s (12×12×12 k-mesh) and 30 s (15×15×15 k-mesh) on 4 vCPUs (Intel Xeon).", "r²SCAN single point (6 atoms, 9×9×9 k-mesh): 7 s on 4 vCPUs (Intel Xeon).", "Together these used 3.9 vCPU-minutes."]}}